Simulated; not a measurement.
{"series": "A free film of monoclinic (P2₁/c) ZrO2 with (111) faces, 3 layers of cations thick, bare", "what_changes": "the strain", "about": "These values are gathered from the members' own records, and the series may have further members that aren't given here. A pair of members is compared in the methods that have both. The methods disagree on it if two put it in opposite orders, each by more than any stated margin, and it's otherwise too close to tell if one is within that margin. Signs are counted likewise. A percentage is null where the mean size is within the margin. Agreement between methods doesn't show that they're right.", "quantities": [{"quantity": "the mean surface energy of its two faces, in J/m²", "methods_and_checks": ["Single points, in VASP unless another code is named, on r²SCAN+rVV10 structures that the learned potential PET-MAD searched, at 0 K with static nuclei. One-shot HSE06 is HSE06's energy and levels on r²SCAN+rVV10's orbitals, without self-consistency. r²SCAN+rVV10's bare surface energies, as means over Wulff shapes, against 17 measured on oxides, nearly all by calorimetry on powders: 28% off on average (our mark is 25%), and 7 are too large in size; the changes between them are 79% off (mark 50%), and 37 of 49 go the right way. This missed our marks. The measurements disagree too: monoclinic ZrO2 has 3.45 J/m² by its heat of solution (Radha et al., 2009), and 1.93 by that of adsorbing water (Drazin and Castro, 2015). r²SCAN+rVV10's shifts of the outer atoms, against 18 from diffraction on TiO2, Al2O3, MgO and ZnO: 64% off on average (our mark is 40%), and 12 are too large in size; 16 of 18 have the right sign. This missed our marks. A search with twice the effort, from another seed, found a lower form, by over 0.02 J/m², in 0 of 40 bare films that keep their phase. The largest gain was 0.00 J/m², or 0% of their mean surface energy. The records give the forms so found, but a film with no such start may have missed as much."], "members": [{"member": "at its crystal's own lattice", "r²SCAN+rVV10": 1.54, "r²SCAN": 1.323, "PBEsol": 1.266, "LDA": 1.502, "one-shot HSE06": 1.228, "HSE06": 1.227}, {"member": "with its lattice free", "r²SCAN+rVV10": 1.438, "r²SCAN": 1.238, "PBEsol": 1.162, "LDA": 1.35, "one-shot HSE06": 1.122, "HSE06": 1.122}], "agreement": {"margin": 0.02, "all methods": {"on_each_member's_sign": {"agree": 2, "disagree": 0}, "on_each_pair's_order": {"agree": 1, "disagree": 0}}, "r²SCAN against r²SCAN+rVV10": {"on_each_member's_sign": {"agree": 2, "disagree": 0}, "on_each_pair's_order": {"agree": 1, "disagree": 0}, "mean_difference": -0.209, "mean_absolute_difference_as_percent_of_the_mean_size": 14.0, "mean_absolute_difference_in_changes_between_members_as_percent_of_their_mean_size": 16.7}, "PBEsol against r²SCAN+rVV10": {"on_each_member's_sign": {"agree": 2, "disagree": 0}, "on_each_pair's_order": {"agree": 1, "disagree": 0}, "mean_difference": -0.275, "mean_absolute_difference_as_percent_of_the_mean_size": 18.5, "mean_absolute_difference_in_changes_between_members_as_percent_of_their_mean_size": 2.0}, "LDA against r²SCAN+rVV10": {"on_each_member's_sign": {"agree": 2, "disagree": 0}, "on_each_pair's_order": {"agree": 1, "disagree": 0}, "mean_difference": -0.063, "mean_absolute_difference_as_percent_of_the_mean_size": 4.2, "mean_absolute_difference_in_changes_between_members_as_percent_of_their_mean_size": 49.0}, "one-shot HSE06 against r²SCAN+rVV10": {"on_each_member's_sign": {"agree": 2, "disagree": 0}, "on_each_pair's_order": {"agree": 1, "disagree": 0}, "mean_difference": -0.314, "mean_absolute_difference_as_percent_of_the_mean_size": 21.1, "mean_absolute_difference_in_changes_between_members_as_percent_of_their_mean_size": 3.9}, "HSE06 against r²SCAN+rVV10": {"on_each_member's_sign": {"agree": 2, "disagree": 0}, "on_each_pair's_order": {"agree": 1, "disagree": 0}, "mean_difference": -0.314, "mean_absolute_difference_as_percent_of_the_mean_size": 21.1, "mean_absolute_difference_in_changes_between_members_as_percent_of_their_mean_size": 2.9}}}, {"quantity": "the film's energy over the compound's usual crystal, in meV per cation", "methods_and_checks": ["Single points, in VASP unless another code is named, on r²SCAN+rVV10 structures that the learned potential PET-MAD searched, at 0 K with static nuclei. One-shot HSE06 is HSE06's energy and levels on r²SCAN+rVV10's orbitals, without self-consistency. r²SCAN+rVV10's bare surface energies, as means over Wulff shapes, against 17 measured on oxides, nearly all by calorimetry on powders: 28% off on average (our mark is 25%), and 7 are too large in size; the changes between them are 79% off (mark 50%), and 37 of 49 go the right way. This missed our marks. The measurements disagree too: monoclinic ZrO2 has 3.45 J/m² by its heat of solution (Radha et al., 2009), and 1.93 by that of adsorbing water (Drazin and Castro, 2015). r²SCAN+rVV10's shifts of the outer atoms, against 18 from diffraction on TiO2, Al2O3, MgO and ZnO: 64% off on average (our mark is 40%), and 12 are too large in size; 16 of 18 have the right sign. This missed our marks. A search with twice the effort, from another seed, found a lower form, by over 0.02 J/m², in 0 of 40 bare films that keep their phase. The largest gain was 0.00 J/m², or 0% of their mean surface energy. The records give the forms so found, but a film with no such start may have missed as much."], "members": [{"member": "at its crystal's own lattice", "r²SCAN+rVV10": 791.5, "r²SCAN": 680.0, "PBEsol": 650.8, "LDA": 772.0, "one-shot HSE06": 631.1, "HSE06": 630.7}, {"member": "with its lattice free", "r²SCAN+rVV10": 739.0, "r²SCAN": 636.6, "PBEsol": 597.4, "LDA": 694.0, "one-shot HSE06": 576.5, "HSE06": 576.6}], "agreement": {"margin": 5.0, "all methods": {"on_each_member's_sign": {"agree": 2, "disagree": 0}, "on_each_pair's_order": {"agree": 1, "disagree": 0}}, "r²SCAN against r²SCAN+rVV10": {"on_each_member's_sign": {"agree": 2, "disagree": 0}, "on_each_pair's_order": {"agree": 1, "disagree": 0}, "mean_difference": -107.0, "mean_absolute_difference_as_percent_of_the_mean_size": 14.0, "mean_absolute_difference_in_changes_between_members_as_percent_of_their_mean_size": 17.3}, "PBEsol against r²SCAN+rVV10": {"on_each_member's_sign": {"agree": 2, "disagree": 0}, "on_each_pair's_order": {"agree": 1, "disagree": 0}, "mean_difference": -141.0, "mean_absolute_difference_as_percent_of_the_mean_size": 18.4, "mean_absolute_difference_in_changes_between_members_as_percent_of_their_mean_size": 1.7}, "LDA against r²SCAN+rVV10": {"on_each_member's_sign": {"agree": 2, "disagree": 0}, "on_each_pair's_order": {"agree": 1, "disagree": 0}, "mean_difference": -32.2, "mean_absolute_difference_as_percent_of_the_mean_size": 4.2, "mean_absolute_difference_in_changes_between_members_as_percent_of_their_mean_size": 48.6}, "one-shot HSE06 against r²SCAN+rVV10": {"on_each_member's_sign": {"agree": 2, "disagree": 0}, "on_each_pair's_order": {"agree": 1, "disagree": 0}, "mean_difference": -161.0, "mean_absolute_difference_as_percent_of_the_mean_size": 21.1, "mean_absolute_difference_in_changes_between_members_as_percent_of_their_mean_size": 4.0}, "HSE06 against r²SCAN+rVV10": {"on_each_member's_sign": {"agree": 2, "disagree": 0}, "on_each_pair's_order": {"agree": 1, "disagree": 0}, "mean_difference": -162.0, "mean_absolute_difference_as_percent_of_the_mean_size": 21.1, "mean_absolute_difference_in_changes_between_members_as_percent_of_their_mean_size": 3.0}}}, {"quantity": "the film's gap, in eV", "methods_and_checks": ["Single points, in VASP unless another code is named, on r²SCAN+rVV10 structures that the learned potential PET-MAD searched, at 0 K with static nuclei. One-shot HSE06 is HSE06's energy and levels on r²SCAN+rVV10's orbitals, without self-consistency. The crystals' ionisation energies in HSE06, one-shot or self-consistent, against 9 from photoemission on oxides and GaN: 7% off on average (our mark is 10%), and 3 are too large in size; the changes between them are 71% off (mark 50%), and 24 of 27 go the right way. This missed our marks. A search with twice the effort, from another seed, found a lower form, by over 0.02 J/m², in 0 of 40 bare films that keep their phase. The largest gain was 0.00 J/m², or 0% of their mean surface energy. The records give the forms so found, but a film with no such start may have missed as much. One-shot gaps are wider than self-consistent ones by 10% in TiO2, 32% in CeO2, and within 5% of them in our other compounds that had both."], "members": [{"member": "at its crystal's own lattice", "r²SCAN+rVV10": 4.2, "one-shot HSE06": 5.41, "HSE06": 5.31}, {"member": "with its lattice free", "r²SCAN+rVV10": 4.36, "one-shot HSE06": 5.58, "HSE06": 5.48}], "agreement": {"margin": 0.05, "all methods": {"on_each_member's_sign": {"agree": 2, "disagree": 0}, "on_each_pair's_order": {"agree": 1, "disagree": 0}}, "one-shot HSE06 against r²SCAN+rVV10": {"on_each_member's_sign": {"agree": 2, "disagree": 0}, "on_each_pair's_order": {"agree": 1, "disagree": 0}, "mean_difference": 1.21, "mean_absolute_difference_as_percent_of_the_mean_size": 28.4, "mean_absolute_difference_in_changes_between_members_as_percent_of_their_mean_size": 6.2}, "HSE06 against r²SCAN+rVV10": {"on_each_member's_sign": {"agree": 2, "disagree": 0}, "on_each_pair's_order": {"agree": 1, "disagree": 0}, "mean_difference": 1.11, "mean_absolute_difference_as_percent_of_the_mean_size": 26.1, "mean_absolute_difference_in_changes_between_members_as_percent_of_their_mean_size": 6.3}}}, {"quantity": "the crystal's ionisation energy through the film's faces, as their mean, in eV", "methods_and_checks": ["Single points, in VASP unless another code is named, on r²SCAN+rVV10 structures that the learned potential PET-MAD searched, at 0 K with static nuclei. One-shot HSE06 is HSE06's energy and levels on r²SCAN+rVV10's orbitals, without self-consistency. The crystals' ionisation energies in HSE06, one-shot or self-consistent, against 9 from photoemission on oxides and GaN: 7% off on average (our mark is 10%), and 3 are too large in size; the changes between them are 71% off (mark 50%), and 24 of 27 go the right way. This missed our marks. A search with twice the effort, from another seed, found a lower form, by over 0.02 J/m², in 0 of 40 bare films that keep their phase. The largest gain was 0.00 J/m², or 0% of their mean surface energy. The records give the forms so found, but a film with no such start may have missed as much. One-shot gaps are wider than self-consistent ones by 10% in TiO2, 32% in CeO2, and within 5% of them in our other compounds that had both."], "members": [{"member": "at its crystal's own lattice", "r²SCAN+rVV10": 7.22, "one-shot HSE06": 7.95, "HSE06": 7.91}, {"member": "with its lattice free", "r²SCAN+rVV10": 7.24, "one-shot HSE06": 7.97, "HSE06": 7.93}], "agreement": {"margin": 0.05, "all methods": {"on_each_member's_sign": {"agree": 2, "disagree": 0}, "on_each_pair's_order": {"agree": 0, "disagree": 0, "too_close_to_tell": 1}}, "one-shot HSE06 against r²SCAN+rVV10": {"on_each_member's_sign": {"agree": 2, "disagree": 0}, "on_each_pair's_order": {"agree": 0, "disagree": 0, "too_close_to_tell": 1}, "mean_difference": 0.73, "mean_absolute_difference_as_percent_of_the_mean_size": 10.1, "mean_absolute_difference_in_changes_between_members_as_percent_of_their_mean_size": null}, "HSE06 against r²SCAN+rVV10": {"on_each_member's_sign": {"agree": 2, "disagree": 0}, "on_each_pair's_order": {"agree": 0, "disagree": 0, "too_close_to_tell": 1}, "mean_difference": 0.69, "mean_absolute_difference_as_percent_of_the_mean_size": 9.5, "mean_absolute_difference_in_changes_between_members_as_percent_of_their_mean_size": null}}}]}